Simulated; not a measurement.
{"formula": "ScNiAl2", "space_group": "Cmcm", "property": "Bader charges", "method": {"name": "r²SCAN, with Bader's analysis of the density", "program": "our DFT code", "known_error": "In our tests on over 100 crystals, our DFT code's and VASP's mean charges of an element differed by 0.01 e in the median, and by about 0.3 e at most, in perchlorates, where our DFT code's match a calculation with all the electrons."}, "notes": ["A Bader charge is not an oxidation state: in a salt it's usually smaller, and in an alloy it also counts how the atoms share the space.", "Our own script averages the atoms' charges, and gives any maximum of the density on a bond between two like atoms of a non-metal or metalloid to those atoms.", "Electrons between the atoms, as in an electride, count as an atom's unless the density has a maximum there."], "structure": {"cell": {"a": 3.996, "b": 9.475, "c": 6.663}, "sites": [["Sc", "4c", 0, 0.0664, 0.25], ["Ni", "4c", 0, 0.7896, 0.25], ["Al", "8f", 0, 0.3519, 0.0515]], "relaxed_in": "r²SCAN", "starting_structure": "a calculated one from the Materials Project"}, "values": {"mean_charges_e": {"Sc": 1.52, "Ni": -3.32, "Al": 0.9}, "mean_basin_volumes_Å3": {"Sc": 11.5, "Ni": 26.9, "Al": 12.3}}, "ground_state": {"method": "r²SCAN", "program": "our DFT code", "energy_above_hull_meV_per_atom": 0, "magnetic_order": "none"}, "run_times": {"this_property": ["Our DFT code, r²SCAN single point with Bader charges (8 atoms, 800 k-points): 24 s on 4 vCPUs (AMD EPYC)."]}}